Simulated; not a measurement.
{"material": "amorphous Sn₅₄Zn₃₅In₁₁ oxide", "family": "amorphous oxide semiconductors", "design": {"base": "Sn", "second": "Zn", "second_percent": 35, "third": "In", "third_percent": 11, "fourth": null, "fourth_percent": 0}, "nominal_atomic_percent": {"In": 4.24, "O": 61.46, "Sn": 20.81, "Zn": 13.49}, "method": "One cell of this glass, which learned potentials quenched from the melt and DFT then relaxed. One cell's values scatter about the glass's. Springs kept the hot anions from pairing. So fast a quench leaves more disorder than a real glass has, and the composition may really crystallise or unmix. VASP then calculated the cells in r²SCAN+rVV10 at one k-point, without spin. A cell counts as relaxed if no force is over 0.15 eV/Å. A learned potential proposes how the ions follow a strain or a field, and directions in which it slides are pinned. That can leave one cell's modulus a fifth too high. The moduli are Voigt's averages, an upper bound. Neighbours are counted within 1.32 times the cation's usual distance to its three nearest anions, and their means are over the cations. The mean bond length averages each kind of bond's median. The formation energy is from the elements' crystals and molecules, whose runs had their own cutoff and k-meshes, with no correction. The electrons' responses are plain r²SCAN's. The spectrum is of independent electrons on a finer mesh, with the empty bands raised by HSE06's shift. Tauc's line is fitted where α is 30,000 to 200,000 per cm, and no gap is given where it ends well below the cells' lowest transitions. The index is at 633 nm, from ε∞ in a finite field, with that spectrum's dispersion.", "check_against_measurements": {"summary": "Against measurements on dense films and bulk glasses of oxides and oxynitrides, this method's mean error, and its root-mean-square error in a change, were: density 1% low and 5% (45 cases); Young's modulus 18% low and 21% (29 cases); index 1% high and 3% (34 cases); dielectric constant κ 3% low and 37% (76 cases); Tauc gap 13% low and 23% (31 cases, and 1 with no value). Over amorphous materials of all sorts, they were 1% high and 2% for 50 bond lengths, and 1% high and 13% for 53 coordination numbers. No formation energy or thermal conductivity was compared.", "properties": {"density": {"bar": "met", "least_change_taken_as_resolved": "12%"}, "Young's modulus": {"bar": "missed, with an error in a change of 21% (23% among films), against a bar of 11% and 64% for predicting no change", "least_change_taken_as_resolved": "26%"}, "refractive index": {"bar": "missed, with an error in a change of 4.1% among films, against a bar of 3.5% and 19% for predicting no change", "least_change_taken_as_resolved": "7%"}, "dielectric constant κ": {"bar": "missed, with an error in a change of 37% (45% among films), against a bar of 15% and 90% for predicting no change", "least_change_taken_as_resolved": "57%"}, "mean bond length": {"bar": "missed, with an error in a change of 2.7% among films, against a bar of 2% and 22% for predicting no change", "least_change_taken_as_resolved": "4%"}, "mean coordination number": {"bar": "missed, with an error in a change of 13% (15% among films), against a bar of 10% and 69% for predicting no change", "least_change_taken_as_resolved": "17%"}}}, "atoms_in_the_cell": {"In": 4, "O": 59, "Sn": 20, "Zn": 13}, "density_g_per_cm3": 6.457, "youngs_modulus_gpa": 113.249, "mean_coordination": 5.297, "mean_bond_length_angstrom": 2.061, "formation_energy_ev_per_atom": -1.724, "bulk_modulus_gpa": 113.679, "shear_modulus_gpa": 42.448, "failures": [], "structure_from_the_learned_potential": {"cubic_cell_side_angstrom": 10.607, "positions_angstrom": {"In": [[3.901, 10.574, 7.526], [5.914, 2.366, 7.363], [7.731, 4.157, 1.789], [2.253, 7.839, 7.034]], "O": [[5.602, 9.43, 6.804], [5.441, 1.01, 8.995], [3.959, 4.563, 5.722], [1.952, 6.652, 0.321], [5.792, 3.273, 1.336], [6.692, 0.511, 4.188], [10.067, 2.76, 8.48], [0.535, 7.542, 8.178], [5.089, 5.66, 3.171], [0.812, 9.44, 0.777], [2.91, 3.54, 0.429], [2.594, 1.015, 8.735], [0.258, 7.067, 2.775], [6.331, 5.406, 7.644], [9.023, 7.657, 0.041], [2.06, 6.699, 4.995], [1.349, 9.64, 3.348], [9.672, 6.174, 5.252], [2.301, 4.929, 2.626], [10.504, 4.858, 10.526], [5.652, 7.67, 9.285], [4.954, 8.142, 4.058], [8.801, 0.043, 1.408], [10.4, 8.786, 5.74], [4.189, 7.174, 6.52], [2.014, 1.334, 4.316], [8.077, 10.528, 9.376], [1.286, 3.819, 4.948], [2.453, 9.73, 6.19], [9.567, 0.685, 4.058], [0.054, 10.276, 9.077], [7.195, 3.037, 8.958], [7.637, 5.255, 10.482], [4.85, 5.699, 0.315], [8.997, 5.418, 7.756], [4.298, 0.179, 3.112], [3.071, 6.25, 8.564], [8.604, 2.654, 0.476], [4.515, 3.539, 8.643], [6.709, 6.433, 5.331], [6.116, 0.578, 1.194], [3.53, 8.532, 1.134], [2.429, 2.727, 6.947], [7.928, 8.135, 7.467], [7.844, 1.076, 6.885], [9.239, 3.493, 5.684], [8.036, 5.995, 2.583], [7.729, 2.545, 3.121], [3.087, 0.624, 0.663], [6.489, 8.228, 1.592], [4.559, 1.379, 5.989], [7.993, 8.531, 4.038], [6.699, 3.264, 5.642], [0.856, 1.926, 1.755], [10.217, 4.433, 2.529], [4.163, 2.922, 3.301], [1.139, 4.863, 7.665], [3.071, 8.887, 8.896], [0.091, 1.197, 6.445]], "Sn": [[1.92, 10.205, 9.919], [7.061, 1.416, 10.274], [7.765, 4.903, 6.151], [3.773, 7.282, 10.188], [6.651, 7.221, 3.332], [8.189, 1.833, 5.044], [9.535, 9.543, 10.568], [4.03, 6.397, 4.709], [2.313, 0.554, 2.479], [4.159, 4.487, 1.777], [3.139, 4.531, 7.605], [8.935, 4.083, 9.421], [9.648, 7.287, 6.969], [1.115, 3.874, 1.285], [0.808, 10.466, 5.157], [0.704, 5.458, 4.009], [5.744, 1.723, 2.807], [3.204, 2.73, 5.082], [6.016, 7.375, 7.28], [0.413, 3.201, 6.719]], "Zn": [[1.034, 6.044, 9.35], [7.077, 7.257, 0.004], [9.784, 7.985, 4.058], [5.144, 9.966, 4.85], [5.897, 4.776, 9.479], [9.653, 6.355, 1.372], [9.603, 1.645, 2.187], [3.716, 2.09, 9.9], [8.062, 10.099, 3.05], [5.04, 9.517, 1.679], [7.291, 10.002, 7.605], [9.595, 0.91, 8.044], [1.719, 7.997, 1.805]]}}, "structure_relaxed_by_dft": {"cubic_cell_side_angstrom": 10.597, "positions_angstrom": {"In": [[3.894, 10.579, 7.511], [5.91, 2.377, 7.345], [7.733, 4.151, 1.79], [2.248, 7.836, 7.035]], "O": [[5.584, 9.417, 6.795], [5.434, 1.008, 8.979], [3.953, 4.568, 5.703], [1.965, 6.612, 0.352], [5.79, 3.272, 1.328], [6.693, 0.514, 4.186], [10.069, 2.755, 8.488], [0.536, 7.539, 8.195], [5.083, 5.658, 3.162], [0.814, 9.433, 0.784], [2.907, 3.543, 0.424], [2.586, 1.02, 8.726], [0.239, 7.047, 2.778], [6.33, 5.398, 7.632], [9.015, 7.651, 0.017], [2.041, 6.691, 4.986], [1.359, 9.609, 3.351], [9.651, 6.157, 5.26], [2.297, 4.913, 2.637], [10.491, 4.856, 10.523], [5.643, 7.662, 9.272], [4.935, 8.138, 4.043], [8.802, 0.041, 1.402], [10.389, 8.772, 5.751], [4.176, 7.155, 6.51], [2.008, 1.331, 4.304], [8.072, 10.521, 9.364], [1.281, 3.807, 4.948], [2.448, 9.726, 6.185], [9.571, 0.676, 4.058], [0.066, 10.261, 9.062], [7.191, 3.041, 8.94], [7.635, 5.254, 10.482], [4.848, 5.696, 0.318], [8.989, 5.41, 7.755], [4.299, 0.185, 3.107], [3.071, 6.244, 8.563], [8.597, 2.647, 0.468], [4.516, 3.543, 8.627], [6.702, 6.435, 5.323], [6.121, 0.583, 1.195], [3.519, 8.539, 1.127], [2.437, 2.722, 6.942], [7.917, 8.131, 7.471], [7.827, 1.08, 6.881], [9.233, 3.485, 5.696], [8.033, 5.985, 2.597], [7.731, 2.542, 3.118], [3.098, 0.631, 0.662], [6.48, 8.217, 1.584], [4.562, 1.382, 5.967], [7.975, 8.525, 4.036], [6.692, 3.271, 5.613], [0.864, 1.916, 1.733], [10.196, 4.387, 2.543], [4.159, 2.922, 3.29], [1.138, 4.87, 7.644], [3.072, 8.878, 8.89], [0.09, 1.193, 6.445]], "Sn": [[1.929, 10.196, 9.915], [7.053, 1.42, 10.258], [7.764, 4.906, 6.135], [3.769, 7.275, 10.185], [6.638, 7.215, 3.324], [8.191, 1.827, 5.041], [9.533, 9.534, 10.55], [4.01, 6.403, 4.69], [2.313, 0.539, 2.475], [4.154, 4.483, 1.772], [3.142, 4.537, 7.585], [8.926, 4.083, 9.412], [9.64, 7.277, 6.983], [1.112, 3.871, 1.282], [0.802, 10.453, 5.154], [0.684, 5.439, 4.008], [5.744, 1.724, 2.809], [3.198, 2.728, 5.07], [6.004, 7.368, 7.268], [0.42, 3.192, 6.725]], "Zn": [[1.042, 6.034, 9.351], [7.064, 7.252, 10.59], [9.764, 7.973, 4.069], [5.143, 9.961, 4.841], [5.895, 4.775, 9.472], [9.63, 6.361, 1.361], [9.596, 1.65, 2.186], [3.717, 2.101, 9.886], [8.061, 10.091, 3.043], [5.04, 9.521, 1.664], [7.266, 9.993, 7.6], [9.579, 0.905, 8.044], [1.709, 7.979, 1.822]]}}, "run_times": ["melt and quench on the learned potential PET-MAD-S 1.6 (with VASP's single points, to correct its pressure), 6 runs (96 to 101 atoms): 3,231 to 5,861 s each on 16 vCPUs (AMD EPYC).", "r²SCAN+rVV10 relaxation in VASP, 6 runs (96 to 101 atoms): 934 to 2,515 s each on 16 vCPUs (AMD EPYC, Intel Xeon).", "r²SCAN response to a field in VASP, 4 runs (99 to 101 atoms): 1,846 to 3,707 s each on 16 vCPUs (AMD EPYC, Intel Xeon).", "r²SCAN+rVV10 force constants in VASP, 4 runs (99 to 101 atoms): 1,514 to 2,291 s each on 16 vCPUs (AMD EPYC).", "r²SCAN+rVV10 elastic constants in VASP, 6 runs (96 to 101 atoms): 2,369 to 4,181 s each on 16 vCPUs (AMD EPYC, Intel Xeon).", "HSE06 levels in VASP, 4 runs (99 to 101 atoms): 239 to 404 s each on 16 vCPUs (AMD EPYC).", "r²SCAN optical spectrum in VASP, 4 runs (99 to 101 atoms): 1,108 to 2,418 s each on 16 vCPUs (AMD EPYC, Intel Xeon)."]}